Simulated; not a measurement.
{"formula": "Ti4Ga2AlGe5", "space_group": "I-4m2", "property": "electric field gradients and quadrupole couplings", "method": {"name": "r²SCAN", "program": "dft", "known_error": "In our tests on 74 crystals, 83 quadrupole couplings of various elements lay typically 10% from the measured ones, and within 25% four times in five, though small ones can be far off."}, "notes": ["The gradients are for atoms at rest. Vzz is the tensor's principal value of largest size. A coupling is the size of eQVzz/h, for the isotope's tabulated quadrupole moment Q (Stone, IAEA, INDC(NDS)-0833, 2021). A site's number counts its element's sites in the structure's order."], "caution": "Some of these results are doubtful; see the notes after them.", "values": {"sites": {"Ti1": {"Vzz_1e21_V_per_m2": 0.77, "asymmetry": 0.98, "isotope": "49Ti", "quadrupole_coupling_size_MHz": 4.63, "highest_NQR_line_MHz": 0.89}, "Ti2": {"Vzz_1e21_V_per_m2": -1.44, "asymmetry": 0.88, "isotope": "49Ti", "quadrupole_coupling_size_MHz": 8.58, "highest_NQR_line_MHz": 1.68}, "Ga": {"Vzz_1e21_V_per_m2": 8.44, "asymmetry": 0.46, "isotope": "69Ga", "quadrupole_coupling_size_MHz": 34.9, "highest_NQR_line_MHz": 18.0}, "Al": {"Vzz_1e21_V_per_m2": -1.45, "asymmetry": 0.0, "Vzz_axis": "along c", "isotope": "27Al", "quadrupole_coupling_size_MHz": 5.14, "highest_NQR_line_MHz": 1.54}, "Ge1": {"Vzz_1e21_V_per_m2": -9.97, "asymmetry": 0.0, "isotope": "73Ge", "quadrupole_coupling_size_MHz": 47.2, "highest_NQR_line_MHz": 7.87}, "Ge2": {"Vzz_1e21_V_per_m2": -10.2, "asymmetry": 0.0, "isotope": "73Ge", "quadrupole_coupling_size_MHz": 48.2, "highest_NQR_line_MHz": 8.03}, "Ge3": {"Vzz_1e21_V_per_m2": 1.55, "asymmetry": 0.0, "isotope": "73Ge", "quadrupole_coupling_size_MHz": 7.34, "highest_NQR_line_MHz": 1.22}, "Ge4": {"Vzz_1e21_V_per_m2": 7.95, "asymmetry": 0.72, "isotope": "73Ge", "quadrupole_coupling_size_MHz": 37.7, "highest_NQR_line_MHz": 6.0}}}, "structure": {"cell": {"a": 3.702, "c": 27.854}, "sites": [["Ti", "4e", 0, 0, 0.1741], ["Ti", "4f", 0, 0.5, 0.0737], ["Ga", "4e", 0, 0, 0.3374], ["Al", "2c", 0, 0.5, 0.25], ["Ge", "2a", 0, 0, 0], ["Ge", "2b", 0, 0, 0.5], ["Ge", "2d", 0, 0.5, 0.75], ["Ge", "4f", 0, 0.5, 0.6]], "relaxed_in": "r²SCAN", "starting_structure": "a calculated one, made by putting other elements into a structure from the Materials Project or the Crystallography Open Database and relaxing it with the learned potential PET-OMat"}, "ground_state": {"method": "r²SCAN", "program": "dft", "energy_above_hull_meV_per_atom": 26, "magnetic_order": "none"}, "notes_on_the_results": {"notes": ["By Löwdin's projections, Al's p orbital along the axis of Vzz holds 0.82 electrons, and the two across it 0.65 each on average. These counts move charge from anions to cations, so they compare only between sites with like neighbours, and to about 0.03 electron. In our tests an imbalance of under 0.2 electron followed the gradient poorly.", "At Ti1, Ti2, Ga, Ge1, Ge2, Ge3 and Ge4, a coarser mesh of k-points may change the gradient by up to a quarter, or by 0.04 × 10²¹ V/m² where it is small.", "Where the asymmetry is near 1, Vzz's sign and axis say little."]}, "run_times": {"this_property": ["r²SCAN single point with electric field gradients (12 atoms, 1,152 k-points): 23 s on 16 vCPUs (AMD EPYC).", "r²SCAN single point with electric field gradients (12 atoms, 484 k-points): 40 s on 4 vCPUs (AMD EPYC).", "r²SCAN single point (12 atoms, 484 k-points): 49 s on 4 vCPUs (AMD EPYC).", "Together these used 12 vCPU-minutes."]}}